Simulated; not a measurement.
{"formula": "Ba4In6O13", "space_group": "Iba2", "property": "Pockels effect", "method": {"name": "r²SCAN perturbation theory for χ⁽²⁾, the Raman tensors, the Born charges and the vibrations at Γ, in a clamped cell at 0 K and at low optical frequency", "program": "The DFT code, with our own scripts for combining those by Veithen, Gonze and Ghosez's formula", "known_error": "In our tests on three crystals whose gaps in r²SCAN are under 1.5 eV, CdSe's r was 0.9 times the measured one, GaAs's 1.4 times, and CuCl's had the wrong sign."}, "notes": ["r is in Voigt's notation, with x, y and z along a, b and c. Symmetry gives the entries that aren't listed, and all change sign in the inverted crystal.", "Each largest value is over all polarisations of the light and directions of the field. The field's sense, which isn't given, is the one that makes r positive, and its parts' signs follow that.", "A field E changes the refractive index n by −n³rE/2.", "The remaining notes are on the crystal's structure and ground state.", "The gap of an oxide of Zn, Cd, In or tetravalent Sn in r²SCAN is often half the real one."], "values": {"largest_r_pm_per_V": 1.59, "largest_n3r_pm_per_V": 15.0, "largest_n3r_over_the_permittivity_along_the_field_pm_per_V": 0.91, "of_the_largest_r": {"light_polarised": "along b", "field": "along c", "electrons_part_pm_per_V": 0.4, "ions_part_pm_per_V": 1.19, "clamped_permittivity_along_the_field": 16.5, "vibrations_that_give_most": [{"frequency_cm-1": 199, "part_pm_per_V": 0.64, "kinetic_energy": "58% on O and 37% on In"}]}, "r_pm_per_V": {"r23": 1.59, "r42": 0.99, "r33": -0.79, "r51": 0.44, "r13": 0.39}, "electrons_parts_pm_per_V": {"r23": 0.4, "r42": 0.42, "r33": 0.69, "r51": 0.06, "r13": 0.06}, "ions_parts_pm_per_V": {"r23": 1.19, "r42": 0.57, "r33": -1.48, "r51": 0.38, "r13": 0.33}, "refractive_indices_for_light_polarised": {"along a": 2.064, "along b": 2.117, "along c": 2.065}}, "structure": {"cell": {"a": 11.88, "b": 21.009, "c": 5.822}, "sites": [["Ba", "8c", 0.1234, 0.3362, 0], ["Ba", "8c", 0.1313, 0.1559, 0.007], ["In", "8c", 0.1061, 0.4523, 0.5023], ["In", "8c", 0.124, 0.2471, 0.5014], ["In", "8c", 0.1284, 0.0368, 0.5635], ["O", "4a", 0, 0, 0.2895], ["O", "8c", 0.0035, 0.2404, 0.7581], ["O", "8c", 0.0774, 0.4545, 0.8696], ["O", "8c", 0.117, 0.3547, 0.4813], ["O", "8c", 0.1322, 0.1319, 0.4981], ["O", "8c", 0.2195, 0.0351, 0.8968], ["O", "8c", 0.2492, 0.2472, 0.2497]], "relaxed_in": "r²SCAN", "starting_structure": "a calculated one from the Materials Project"}, "ground_state": {"method": "r²SCAN", "program": "dft", "energy_above_hull_meV_per_atom": 32, "magnetic_order": "none"}, "notes_on_the_results": {"notes": ["The electrons' response keeps r²SCAN's own gap, which is about 0.9 eV on its k-mesh, though a mesh can miss the band edges. The cell is clamped, as above its acoustic resonances, so the part that a piezoelectric strain adds is left out.", "The product n³r is largest for about the same light and field as r.", "The ratio of n³r to the clamped permittivity along the field is largest for about the same light and field as r."]}, "run_times": {"this_property": ["r²SCAN DFPT Raman tensors and χ⁽²⁾ with their ground state (46 atoms, 16 k-points, 128-point k-mesh for the density and further k-points of its own for the field's response): 70 min on 16 vCPUs (AMD EPYC).", "r²SCAN DFPT Γ-point phonons, permittivity and Born charges with their ground state (46 atoms, 40 k-points, 80-point k-mesh for the density and further k-points of its own for the field's response): 24 min on 16 vCPUs (AMD EPYC).", "Together these used 25 vCPU-hours."]}}